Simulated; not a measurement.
{"formula": "BaCaHgP2", "space_group": "Cmc2_1", "property": "band gap", "method": {"name": "HSE06, without phonons or spin–orbit coupling, but for the values that name the coupling", "program": "dft", "known_error": "In our tests on 150 semiconductors to which it gave 1 to 4 eV, HSE06 missed the measured gap by 0.3 eV on average, and was up to about 1 eV too narrow in ionic ones."}, "notes": ["The change that spin–orbit coupling makes to the gap is from HSE06 made self-consistent with it."], "values": {"band_gap_eV": 1.18, "gap_type": "direct", "valence_top_at": "Γ", "conduction_bottom_at": "Γ", "least_direct_gap_eV": 1.18, "band_gap_with_spin_orbit_eV": 1.18, "least_direct_gap_with_spin_orbit_eV": 1.18}, "structure": {"cell": {"a": 4.313, "b": 17.364, "c": 6.956}, "sites": [["Ba", "4a", 0, 0.1981, 0], ["Ca", "4a", 0, 0.0262, 0.3139], ["Hg", "4a", 0, 0.4031, 0.1472], ["P", "4a", 0, 0.1668, 0.5315], ["P", "4a", 0, 0.4446, 0.5251]], "relaxed_in": "r²SCAN+rVV10", "starting_structure": "a calculated one from the Open Quantum Materials Database"}, "ground_state": {"method": "r²SCAN+rVV10", "program": "dft", "energy_above_hull_meV_per_atom": 0, "band_gap_eV": 0.82, "band_gap_with_spin_orbit_eV": 0.82, "magnetic_order": "none"}, "run_times": {"this_property": ["HSE06 single point with band energies (10 atoms, 80 k-points, bands at 1 k-point): 46 s on 16 vCPUs (Intel Xeon).", "HSE06 single point (10 atoms, 36 k-points): 22 s on 16 vCPUs (Intel Xeon).", "HSE06+SOC single point (10 atoms, 36 k-points): 1.9 min on 16 vCPUs (Intel Xeon).", "Together these used 48 vCPU-minutes."]}}